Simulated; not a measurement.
{"formula": "Y2FeAlO6", "space_group": "P2_1/c", "property": "refractive index and optical absorption", "method": {"name": "r²SCAN+U by independent particles, moved to HSE06's gap, without excitons, local fields, phonons or spin–orbit coupling", "program": "dft", "known_error": "We have no test on magnets, and in our tests on 54 other crystals with direct gaps over 1.2 eV, it missed the refractive index measured below the gap by 3% on average."}, "notes": ["In a magnet one shift for all transitions is crude, and those within an ion's own shell, which colour many such crystals, are missing.", "The onsets share the error of HSE06's gap. In our tests on 44 magnetic insulators of 3d metals, HSE06 missed the measured gap, mostly an edge of absorption, by 0.7 eV on average, and was usually too wide.", "The remaining notes are on the crystal's structure and ground state.", "In our tests on oxides, the gap in r²SCAN with a U missed measured ones by 0.5 eV on average, and was about as often too wide as too narrow.", "r²SCAN+U can choose the wrong magnetic order, or give one to a crystal that really has none."], "structure": {"cell": {"a": 5.236, "b": 5.484, "c": 9.151, "beta": 124.89}, "sites": [["Y", "4e", 0.2339, 0.0634, 0.7498], ["Fe", "2a", 0, 0, 0], ["Al", "2d", 0.5, 0, 0.5], ["O", "4e", 0.1544, 0.1923, 0.4491], ["O", "4e", 0.2566, 0.7065, 0.4466], ["O", "4e", 0.3578, 0.0323, 0.2576]], "relaxed_in": "r²SCAN+U (U = 2.5 eV on Fe)", "starting_structure": "a guess, made by putting other elements into another crystal's structure, and relaxing or resizing it with learned potentials"}, "values": {"refractive_index_at_long_wavelengths": 2.02, "electronic_permittivity": 4.09, "refractive_index_at_589_nm": 2.07, "refractive_index_at_589_nm_by_polarisation": {"nearly perpendicular to the ab plane": 2.05, "at 23° from a": 2.08, "at 22° from b": 2.08}, "birefringence_at_long_wavelengths": 0.031, "birefringence_at_589_nm": 0.035, "abbe_number": 29, "onset_of_direct_absorption_at_1_per_μm_eV": 3.96, "onset_above_band_gap_eV": 0.13, "onset_of_direct_absorption_at_10_per_μm_eV": 4.13, "direct_absorption_at_589_nm_per_μm": 0, "efficiency_of_an_ideal_solar_cell_0.5_μm_thick_by_direct_absorption_percent": 0.1}, "ground_state": {"method": "r²SCAN+U", "program": "dft", "energy_above_hull_meV_per_atom": 16, "magnetic_order": "antiferromagnetic"}, "notes_on_the_results": {"notes": ["Every transition is moved up by 1.06 eV, which makes the least direct gap 3.83 eV, as in HSE06. That is also its band gap.", "The transition across r²SCAN+U's least direct gap is weak: its Kane energy 2|p|²/m is 0.01 eV, as a mean over polarisations. No transition at that point up to 3.0 eV higher has a mean Kane energy of 1 eV.", "Some polarisation reaches 1 per μm at 3.93 eV, and at 4.05 eV all of them do, a spread of 0.11 eV. The first polarisation lies at 39° from a and the last at 40° from b, 89° apart.", "Up to 11 eV, the mean ε₂, smoothed, has peaks of 0.71 at 4.2 eV, 2.4 at 4.8 eV, 3.1 at 5.9 eV and 5.8 at 9.1 eV."]}, "run_times": {"this_property": ["HSE06 single point (40 atoms, 16 k-points, spin-polarised): 54 s on 16 vCPUs (AMD EPYC).", "r²SCAN+U single point with independent-particle optics, 2 runs (40 atoms, 96 k-points, spin-polarised): 84 s (1 k-point for the optics, 118 empty bands) and 2.8 h (162 empty bands) on 16 vCPUs (AMD EPYC).", "Together these used 45 vCPU-hours."]}}